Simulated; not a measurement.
{"material": "amorphous SiO₂/largely crystalline HfO₂ with an oxide layer of 50% La and 50% Ra", "family": "dipole layers between amorphous silica and largely crystalline hafnia", "design": {"dopant": "La", "codopant": "Ra", "share": 50}, "added_cations_1e14_per_cm2": {"La": 3.63, "Ra": 3.63}, "method": "Learned potentials made this structure. NEP89 quenched the two films, and PET-MAD relaxed them, and then, with every mass set to 25 u, melted the middle of the stack at 5000 K, held it at 3200 K for 4.5 ps, cooled it to 1400 K in 9 ps and then to 100 K, and relaxed it. r²SCAN at 500 eV (PAW, Γ point, dipole correction) then relaxed it for up to 12 steps, towards 0.12 eV/Å. Atoms tagged 0 stayed where the potentials put them, and those tagged 2 moved as one body. The undoped stacks' and crystalline oxides' values were calculated beforehand in the DFT code, with the same PAW files. A threshold shift is the vacuum step of a blank, which is the same stack with a layer of HfO₂, less this stack's.", "check_against_measurements": "This method missed its check: for six elements, differences between mean shifts were 0.32 V off, where 0.25 was allowed and predicting no change gives 0.44. That supports a large change's direction, and not its size. The other quantities are unchecked. No measured shift was compared for Ra.", "limits": "There is no silicon channel, gate metal or fixed charge, and the layer was put at the interface by hand. The potentials have no explicit long-range electrostatics. PET-MAD's energies favour large dipoles more than r²SCAN's do, so it probably exaggerates differences between layers. The slab's free faces can set its gap. The melt's height is fixed by an assumed volume for each oxide, which the added thickness mostly repeats.", "note": "This is one small glass. Its step scatters from glass to glass by 0.6 to 1.2 V, depending on the layer, so only the mean of many is a prediction. A state's shares are as the DFT code divides it among the atoms, and another division would give other shares.", "zero_of_the_shifts": "The blank only adds HfO₂ to HfO₂, which should shift nothing, yet its vacuum step lies 0.26 ± 0.05 V from that of the stack with no layer, for an unknown cause. So the zero of these shifts is unsure by about that much, and those from the blank were mostly more negative than the measured ones.", "threshold_shift_of_all_cells_V": {"mean": -1.103, "standard_error": 0.084, "cells": 127, "mean_from_the_stack_with_no_layer": -0.842}, "r2SCAN": {"vacuum_step_hafnia_less_silica_eV": 0.755, "slab_gap_eV": 3.035, "highest_filled_state_shares": {"O": 0.93, "Si": 0.0, "Hf": 0.05, "La": 0.0, "Ra": 0.02}, "lowest_empty_state_shares": {"O": 0.69, "Si": 0.2, "Hf": 0.05, "La": 0.05, "Ra": 0.01}, "threshold_shift_V": -2.679, "largest_force_left_eV_per_angstrom": 0.112, "dopants": {"La": {"effective_coordination_number": 4.45, "oxygen_bond_angstrom": 2.38, "share_of_its_oxygens_on_Si": 0.27, "share_of_its_oxygens_on_Hf": 0.8}, "Ra": {"effective_coordination_number": 5.88, "oxygen_bond_angstrom": 2.765, "share_of_its_oxygens_on_Si": 0.05, "share_of_its_oxygens_on_Hf": 0.91}}, "Si_O_Si_bridges": 45, "oxygens_on_one_Si": 6, "O_O_bonds": 0}, "structure_from_the_learned_potentials": {"cell_angstrom": [10.5, 10.5, 30.0], "elements": "O O O O O Si O Si O O O O Si O Si O Si O Si O O O O Si O Si Si Si O Si O O O Si O Si Si O Si Si O O Si O O Si O Si O O O O O O O Si Si O O O O Si O O O O O O Si O O Si O O O O Hf O Hf Hf Hf Hf O O O O O O O Hf O O O O O O Hf O Hf Hf O O O O O O Hf O O O O Hf O Hf O O O Hf O Hf O O O O Hf O O O O O Hf Hf Hf O O Hf Hf O O Hf O Hf Hf Hf La O Ra O La O Ra La O Ra La Ra O O O O O O", "tags": "111010001010100110011111111010010001111111010010001100111010000001000010112111222221212221211121221211112122112121212222221122122212111112112112111111111111111111", "positions_angstrom": [[4.598, 1.385, 10.462], [2.538, 7.648, 9.936], [9.357, 6.295, 12.761], [7.817, 4.798, 8.108], [0.157, 9.872, 13.902], [1.522, 1.25, 6.358], [5.402, 3.393, 7.851], [4.64, 0.647, 6.489], [8.059, 2.459, 13.125], [2.52, 8.545, 5.538], [4.212, 4.18, 9.945], [1.077, 5.396, 6.838], [4.657, 0.08, 9.499], [9.558, 6.74, 8.07], [8.636, 4.002, 6.952], [0.704, 2.622, 10.081], [6.331, 10.115, 14.157], [3.071, 0.876, 6.244], [10.462, 2.067, 8.711], [6.043, 0.669, 12.922], [9.808, 10.476, 11.52], [7.401, 6.866, 9.603], [5.771, 3.077, 11.834], [2.258, 7.764, 11.513], [7.503, 1.246, 10.853], [5.131, 7.57, 12.961], [6.882, 1.872, 12.216], [1.106, 8.886, 6.255], [1.172, 6.587, 11.756], [4.436, 5.568, 5.856], [0.708, 10.421, 5.795], [2.951, 2.974, 11.784], [4.964, 9.688, 5.855], [10.241, 6.297, 6.65], [1.336, 2.779, 5.752], [0.613, 10.341, 12.433], [6.811, 8.23, 10.318], [9.363, 0.942, 9.138], [4.397, 2.909, 10.955], [8.673, 0.229, 10.406], [6.3, 7.7, 11.792], [9.554, 5.338, 10.308], [2.011, 4.146, 6.384], [8.087, 9.234, 10.243], [1.316, 8.785, 7.882], [4.153, 4.334, 8.336], [1.103, 1.449, 12.533], [5.995, 3.208, 6.327], [0.04, 7.7, 5.872], [4.352, 5.691, 7.477], [5.259, 8.892, 13.902], [0.053, 7.712, 15.444], [7.597, 3.036, 6.221], [9.241, 5.176, 5.983], [3.09, 10.14, 9.519], [1.306, 2.81, 11.573], [10.388, 5.596, 11.715], [9.753, 3.099, 7.693], [1.658, 9.247, 11.864], [5.626, 4.54, 5.462], [3.855, 8.33, 7.776], [4.02, 8.399, 6.147], [4.667, 7.1, 5.411], [5.421, 1.825, 5.723], [1.115, 1.322, 7.903], [5.586, 9.269, 9.862], [2.792, 3.655, 7.738], [5.012, 0.698, 8.073], [2.661, 8.774, 8.799], [3.067, 4.83, 5.342], [5.381, 6.258, 13.856], [8.626, 5.834, 9.038], [5.811, 0.747, 21.06], [9.442, 3.03, 20.895], [2.143, 2.035, 24.656], [5.509, 5.802, 21.078], [3.926, 8.47, 20.682], [3.809, 6.935, 19.37], [7.393, 8.433, 24.229], [2.141, 5.847, 23.134], [0.392, 8.434, 24.232], [0.393, 3.182, 24.231], [7.393, 6.96, 22.841], [8.842, 0.644, 21.103], [0.392, 9.684, 22.647], [1.88, 8.517, 17.512], [0.393, 1.711, 22.842], [5.644, 7.288, 24.655], [0.393, 4.434, 22.649], [4.785, 5.228, 15.664], [9.14, 9.727, 24.603], [2.996, 1.784, 18.368], [1.894, 8.393, 20.67], [1.362, 5.212, 16.662], [9.142, 2.035, 24.655], [0.525, 3.442, 18.69], [3.893, 8.433, 24.233], [7.392, 1.71, 22.841], [7.605, 2.38, 20.602], [5.642, 5.846, 23.133], [8.167, 6.632, 15.162], [3.944, 9.936, 19.412], [7.56, 3.707, 19.173], [5.973, 8.463, 20.31], [2.142, 7.286, 24.658], [10.385, 0.276, 16.568], [5.642, 0.597, 23.131], [9.142, 7.286, 24.657], [7.399, 0.857, 19.083], [1.538, 2.476, 15.557], [3.89, 4.432, 22.65], [0.125, 7.589, 20.62], [7.392, 9.684, 22.646], [2.336, 6.544, 17.926], [3.89, 9.683, 22.648], [2.001, 5.401, 21.037], [2.14, 9.728, 24.606], [2.142, 0.598, 23.132], [0.393, 6.961, 22.842], [9.142, 0.598, 23.13], [5.642, 2.037, 24.656], [5.642, 4.478, 24.608], [6.27, 5.321, 16.823], [9.412, 5.912, 21.008], [7.392, 3.182, 24.232], [3.893, 1.71, 22.843], [8.863, 3.732, 15.629], [3.892, 6.959, 22.845], [7.39, 4.434, 22.648], [2.139, 4.477, 24.608], [3.912, 4.879, 20.43], [9.143, 5.847, 23.133], [7.404, 9.836, 20.454], [3.113, 4.689, 18.562], [2.816, 10.298, 15.346], [2.122, 3.321, 17.387], [3.922, 1.339, 20.135], [9.142, 4.476, 24.605], [2.248, 1.03, 21.054], [0.203, 4.427, 20.44], [5.643, 9.728, 24.605], [1.135, 9.431, 15.928], [9.132, 7.898, 14.134], [3.892, 3.182, 24.233], [7.442, 4.682, 13.841], [9.079, 8.646, 19.995], [4.648, 9.094, 17.022], [3.623, 7.539, 12.336], [9.709, 5.563, 16.744], [4.841, 3.147, 20.149], [7.152, 6.225, 19.321], [3.677, 1.866, 14.648], [0.489, 4.104, 12.182], [0.348, 0.658, 19.349], [9.983, 1.844, 14.914], [6.543, 2.575, 17.187], [5.828, 0.43, 15.449], [5.631, 3.623, 14.544], [7.82, 9.476, 14.172], [0.408, 6.379, 18.98], [3.658, 6.726, 16.388], [3.848, 3.524, 16.25]]}, "structure_after_r2SCAN": {"cell_angstrom": [10.5, 10.5, 30.0], "elements": "O O O O O Si O Si O O O O Si O Si O Si O Si O O O O Si O Si Si Si O Si O O O Si O Si Si O Si Si O O Si O O Si O Si O O O O O O O Si Si O O O O Si O O O O O O Si O O Si O O O O Hf O Hf Hf Hf Hf O O O O O O O Hf O O O O O O Hf O Hf Hf O O O O O O Hf O O O O Hf O Hf O O O Hf O Hf O O O O Hf O O O O O Hf Hf Hf O O Hf Hf O O Hf O Hf Hf Hf La O Ra O La O Ra La O Ra La Ra O O O O O O", "tags": "111010001010100110011111111010010001111111010010001100111010000001000010112111222221212221211121221211112122112121212222221122122212111112112112111111111111111111", "positions_angstrom": [[4.516, 1.441, 10.431], [2.442, 7.659, 9.917], [9.227, 6.275, 12.756], [7.817, 4.798, 8.108], [0.001, 9.956, 13.875], [1.522, 1.25, 6.358], [5.402, 3.393, 7.851], [4.64, 0.647, 6.489], [7.954, 2.558, 13.056], [2.52, 8.545, 5.538], [4.183, 4.224, 9.932], [1.077, 5.396, 6.838], [4.638, 0.112, 9.516], [9.558, 6.74, 8.07], [8.636, 4.002, 6.952], [0.682, 2.635, 10.066], [6.157, 10.189, 14.14], [3.071, 0.876, 6.244], [10.462, 2.067, 8.711], [5.979, 0.71, 12.852], [9.728, 10.63, 11.508], [7.403, 6.894, 9.601], [5.729, 3.137, 11.774], [2.122, 7.803, 11.494], [7.425, 1.306, 10.77], [4.991, 7.637, 12.938], [6.809, 1.912, 12.158], [1.106, 8.886, 6.255], [1.06, 6.614, 11.745], [4.436, 5.568, 5.856], [0.708, 10.421, 5.795], [2.886, 3.038, 11.749], [4.964, 9.688, 5.855], [10.241, 6.297, 6.65], [1.336, 2.779, 5.752], [0.509, 10.406, 12.437], [6.781, 8.246, 10.34], [9.338, 0.945, 9.089], [4.335, 2.957, 10.959], [8.61, 0.282, 10.378], [6.206, 7.706, 11.783], [9.529, 5.33, 10.294], [2.011, 4.146, 6.384], [8.051, 9.266, 10.254], [1.316, 8.785, 7.882], [4.153, 4.334, 8.336], [1.093, 1.478, 12.517], [5.995, 3.208, 6.327], [0.04, 7.7, 5.872], [4.352, 5.691, 7.477], [5.094, 8.974, 13.837], [-0.257, 7.839, 15.478], [7.597, 3.036, 6.221], [9.241, 5.176, 5.983], [3.076, 10.15, 9.492], [1.25, 2.837, 11.576], [10.289, 5.602, 11.749], [9.753, 3.099, 7.693], [1.502, 9.284, 11.813], [5.626, 4.54, 5.462], [3.855, 8.33, 7.776], [4.02, 8.399, 6.147], [4.667, 7.1, 5.411], [5.421, 1.825, 5.723], [1.115, 1.322, 7.903], [5.561, 9.304, 9.869], [2.792, 3.655, 7.738], [5.012, 0.698, 8.073], [2.661, 8.774, 8.799], [3.067, 4.83, 5.342], [5.132, 6.324, 13.838], [8.626, 5.834, 9.038], [5.266, 0.86, 21.088], [8.933, 3.139, 20.888], [1.58, 2.16, 24.685], [4.947, 5.967, 21.114], [3.417, 8.574, 20.702], [3.299, 7.06, 19.387], [6.83, 8.558, 24.258], [1.578, 5.972, 23.163], [-0.17, 8.559, 24.261], [-0.17, 3.308, 24.26], [6.83, 7.085, 22.87], [8.301, 0.776, 21.152], [-0.171, 9.81, 22.676], [1.533, 8.669, 17.529], [-0.17, 1.836, 22.871], [5.081, 7.413, 24.684], [-0.17, 4.56, 22.678], [4.393, 5.328, 15.642], [8.578, 9.852, 24.632], [2.436, 1.908, 18.416], [1.377, 8.502, 20.711], [0.933, 5.359, 16.623], [8.579, 2.16, 24.684], [-0.054, 3.667, 18.583], [3.33, 8.558, 24.262], [6.829, 1.835, 22.87], [7.067, 2.515, 20.633], [5.079, 5.972, 23.162], [7.9, 6.656, 15.092], [3.41, 10.056, 19.466], [6.999, 3.862, 19.244], [5.463, 8.607, 20.229], [1.579, 7.411, 24.687], [10.054, 0.386, 16.564], [5.078, 0.722, 23.16], [8.579, 7.411, 24.686], [6.892, 0.999, 19.124], [1.181, 2.637, 15.514], [3.327, 4.558, 22.679], [-0.391, 7.716, 20.633], [6.829, 9.809, 22.675], [1.897, 6.686, 17.913], [3.328, 9.808, 22.677], [1.442, 5.52, 21.064], [1.577, 9.853, 24.635], [1.579, 0.723, 23.161], [-0.17, 7.086, 22.872], [8.58, 0.723, 23.159], [5.079, 2.162, 24.685], [5.079, 4.604, 24.637], [5.979, 5.378, 16.648], [8.896, 6.027, 20.997], [6.829, 3.307, 24.261], [3.33, 1.836, 22.872], [8.477, 3.734, 15.66], [3.329, 7.084, 22.874], [6.827, 4.559, 22.678], [1.576, 4.602, 24.638], [3.374, 5.006, 20.486], [8.58, 5.972, 23.162], [6.875, 9.978, 20.498], [2.56, 4.814, 18.618], [2.512, 10.42, 15.362], [1.667, 3.456, 17.41], [3.352, 1.448, 20.176], [8.579, 4.601, 24.634], [1.68, 1.18, 21.088], [-0.337, 4.543, 20.444], [5.08, 9.853, 24.634], [0.821, 9.556, 15.944], [8.901, 7.909, 14.119], [3.33, 3.307, 24.262], [7.084, 4.696, 13.959], [8.55, 8.776, 20.016], [4.278, 9.23, 17.106], [3.509, 7.622, 12.265], [9.288, 5.563, 16.871], [4.258, 3.262, 20.219], [6.654, 6.417, 19.355], [3.327, 1.993, 14.708], [0.426, 4.118, 12.17], [-0.223, 0.754, 19.379], [9.647, 1.907, 14.904], [6.128, 2.661, 17.195], [5.633, 0.49, 15.422], [5.137, 3.682, 14.444], [7.651, 9.541, 14.154], [-0.069, 6.578, 18.95], [3.318, 6.809, 16.438], [3.477, 3.657, 16.348]]}, "run_times": ["melt and quench of 2 cells with the learned potential PET-MAD, 64 runs (162 atoms): 2,928 to 5,736 s each on 4 vCPUs (AMD EPYC, Intel Xeon).", "r²SCAN relaxation, 128 runs (162 atoms): 255 to 2,929 s each on 16 vCPUs (AMD EPYC, Intel Xeon).", "HSE06 single point, 4 runs (162 atoms): 498 to 577 s each on 16 vCPUs (AMD EPYC)."]}